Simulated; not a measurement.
{"formula": "NiRhAl2", "space_group": "P4/mmm", "property": "electric field gradients and quadrupole couplings", "method": {"name": "r²SCAN", "program": "our DFT code", "known_error": "In our tests on 74 crystals, 83 quadrupole couplings of various elements lay typically 10% from the measured ones, and within 25% four times in five, though small ones can be far off."}, "notes": ["The gradients are for atoms at rest. Vzz is the tensor's principal value of largest size. A coupling is the size of eQVzz/h, for the isotope's tabulated quadrupole moment Q (Stone, IAEA, INDC(NDS)-0833, 2021).", "The gradient at Ni is less sure than the known error says. In our repeats of gradients over 0.3 × 10²¹ V/m² that passed our other checks, our DFT code's and VASP's sizes differed by over a quarter at 17 of 48 sites of Ni and 12 of 44 of Ir, against 4% of all others."], "caution": "Some of these results are doubtful; see the notes after them.", "structure": {"cell": {"a": 4.171, "c": 2.899}, "sites": [["Ni", "1a", 0, 0, 0], ["Rh", "1c", 0.5, 0.5, 0], ["Al", "2e", 0, 0.5, 0.5]], "relaxed_in": "r²SCAN", "starting_structure": "a calculated one from the Alexandria database"}, "values": {"sites": {"Ni": {"Vzz_1e21_V_per_m2": 1.09, "asymmetry": 0.0, "isotope": "61Ni", "quadrupole_coupling_size_MHz": 4.27, "highest_NQR_line_MHz": 2.14}, "Rh": {"Vzz_1e21_V_per_m2": -1.4, "asymmetry": 0.0}, "Al": {"Vzz_1e21_V_per_m2": -0.95, "asymmetry": 0.65, "Vzz_axis": "at right angles to c", "isotope": "27Al", "quadrupole_coupling_size_MHz": 3.36, "highest_NQR_line_MHz": 0.941}}}, "ground_state": {"method": "r²SCAN", "program": "our DFT code", "energy_above_hull_meV_per_atom": 48, "magnetic_order": "none"}, "notes_on_the_results": {"notes": ["By Löwdin's projections, Al's p orbital along the axis of Vzz holds 0.77 electrons, and the two across it 0.77 each on average. These counts move charge from anions to cations, so they compare only between sites with like neighbours, and to about 0.03 electron. In our tests an imbalance of under 0.2 electron followed the gradient poorly.", "At Ni and Rh, a coarser mesh of k-points may change the gradient by up to a quarter, or by 0.04 × 10²¹ V/m² where it is small.", "The remaining notes are on the crystal's structure and ground state.", "Another structure of this formula, one built by analogy with a form of CoNiAl₂, in space group P4/mmm too but with its atoms arranged differently, lies 24 meV per atom below the crystal."]}, "run_times": {"this_property": ["Our DFT code, r²SCAN single point with electric field gradients (4 atoms, 19,494 k-points): 19 s on 16 vCPUs (Intel Xeon).", "Our DFT code, r²SCAN single point with electric field gradients (4 atoms, 7,448 k-points): 47 s on 4 vCPUs (Intel Xeon).", "Our DFT code, r²SCAN single point (4 atoms, 3,872 k-points): 18 s on 4 vCPUs (Intel Xeon).", "Together these used 9.4 vCPU-minutes."]}}